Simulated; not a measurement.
{"formula": "SrS3", "space_group": "Aea2", "property": "Seebeck coefficient against doping and temperature", "of": {"carriers": "holes"}, "method": {"name": "Boltzmann equation at a constant relaxation time, on r²SCAN's bands with spin–orbit coupling and without rVV10", "program": "The DFT code and BoltzTraP2 26.3.1", "known_error": "In our only tests with gaps over 1 eV in r²SCAN, on three oxides and TiCoSb, whose gaps reach 2.2 eV, it fell short of all 14 measured coefficients, typically by a third."}, "notes": ["BoltzTraP2 interpolated the bands from 120 k-points that symmetry leaves distinct, and misses further points near the edges by about 1 meV.", "Each mass is that of one parabolic band with as many holes and the same conductivity or Seebeck coefficient.", "The values without an axis are for grains of all orientations side by side.", "While one sign of carrier conducts, the coefficient depends on how the relaxation time changes with energy, and not on its length. The second set of values has scattering in proportion to the density of states, which in doped crystals missed measurements by more, nearly always falling short, and sometimes had the wrong sign.", "The highest power factor is sought among the dopings of 10¹⁷ to 10²¹ per cm³ that give the coefficient the carriers' own sign, and leave the Fermi level within 0.5 eV of the gap.", "Doping only moves the Fermi level in the static crystal's bands, which is crude at 10²¹ per cm³. Phonon drag and polarons are left out, and whether the crystal can be so doped or so heated isn't calculated.", "The remaining notes are on the crystal's structure and ground state.", "A real form can lie above another if it is made at high pressure or temperature. DFT can also misrank two forms, as r²SCAN puts rutile above anatase, and hcp Co above bcc.", "The gap in r²SCAN+rVV10 is typically 20 to 30% too narrow, by our tests."], "values": {"net_doping_per_cm3": [1e+18, 1e+19, 1e+20, 1e+21], "seebeck_coefficient_microvolt_per_K": {"300 K": [454, 260, 98, 25], "600 K": [547, 350, 167, 51], "900 K": [600, 405, 216, 74]}, "seebeck_coefficient_with_scattering_by_density_of_states_microvolt_per_K": {"300 K": [402, 212, 63, 7], "600 K": [492, 297, 119, 16], "900 K": [544, 348, 160, 27]}, "seebeck_coefficient_by_axis_microvolt_per_K": {"a": {"300 K": [453, 259, 96, 23], "600 K": [544, 347, 164, 47], "900 K": [598, 401, 211, 69]}, "b": {"300 K": [455, 261, 98, 26], "600 K": [548, 351, 168, 52], "900 K": [600, 406, 217, 76]}, "c": {"300 K": [456, 262, 100, 27], "600 K": [550, 353, 170, 54], "900 K": [602, 409, 220, 79]}}, "conductivity_over_relaxation_time_1e18_per_ohm_m_s": {"300 K": [0.037, 0.37, 3.5, 26], "600 K": [0.035, 0.35, 3.3, 26], "900 K": [0.033, 0.32, 3.1, 25]}, "conductivity_over_relaxation_time_by_axis_1e18_per_ohm_m_s": {"a": {"300 K": [0.042, 0.42, 3.9, 27], "600 K": [0.039, 0.39, 3.7, 27], "900 K": [0.036, 0.36, 3.4, 26]}, "b": {"300 K": [0.039, 0.39, 3.7, 29], "600 K": [0.037, 0.37, 3.6, 28], "900 K": [0.035, 0.35, 3.4, 27]}, "c": {"300 K": [0.029, 0.29, 2.8, 23], "600 K": [0.028, 0.28, 2.7, 22], "900 K": [0.027, 0.27, 2.6, 22]}}, "undoped_seebeck_coefficient_microvolt_per_K": {"900 K": 195}, "undoped_seebeck_coefficient_with_scattering_by_density_of_states_microvolt_per_K": {"900 K": 622}, "undoped_seebeck_coefficient_by_axis_microvolt_per_K": {"a": {"900 K": 679}, "b": {"900 K": 93}, "c": {"900 K": -52}}, "undoped_conductivity_over_relaxation_time_1e18_per_ohm_m_s": {"900 K": 0.0026}, "undoped_conductivity_over_relaxation_time_by_axis_1e18_per_ohm_m_s": {"a": {"900 K": 0.0021}, "b": {"900 K": 0.0031}, "c": {"900 K": 0.0027}}, "undoped_carriers_of_each_sign_per_cm3": {"900 K": 5.2e+16}, "fermi_level_below_the_valence_band_top_eV": {"300 K": [-0.07, -0.01, 0.1, 0.41], "600 K": [-0.2, -0.08, 0.07, 0.4], "900 K": [-0.35, -0.17, 0.03, 0.38]}, "conductivity_mass_in_electron_masses": {"300 K": [0.76, 0.77, 0.81, 1.1], "600 K": [0.81, 0.82, 0.85, 1.1], "900 K": [0.87, 0.87, 0.9, 1.1]}, "seebeck_mass_in_electron_masses": {"300 K": [0.74, 0.74, 0.76, 0.84], "600 K": [0.76, 0.76, 0.77, 0.86], "900 K": [0.78, 0.78, 0.79, 0.85]}, "highest_power_factor_over_relaxation_time_1e10_W_per_m_K2_s": {"300 K": 3.5, "600 K": 9.5, "900 K": 17}, "doping_at_that_power_factor_per_cm3": {"300 K": 5e+19, "600 K": 2e+20, "900 K": 3e+20}, "seebeck_coefficient_at_that_power_factor_microvolt_per_K": {"300 K": 137, "600 K": 136, "900 K": 142}, "gap_of_these_bands_eV": 1.28}, "structure": {"cell": {"a": 6.825, "b": 8.121, "c": 7.088}, "sites": [["Sr", "4a", 0, 0, 0], ["S", "4a", 0, 0, 0.4635], ["S", "8b", 0.1394, 0.1673, 0.6405]], "relaxed_in": "r²SCAN+rVV10", "starting_structure": "a calculated one from the Materials Project"}, "ground_state": {"method": "r²SCAN+rVV10", "program": "dft", "energy_above_hull_meV_per_atom": 22, "magnetic_order": "none"}, "notes_on_the_results": {"notes": ["The bands have a gap of 1.28 eV, against a gap of 1.28 eV without spin–orbit coupling.", "Within 0.3 eV of their top, the valence bands have maxima at the zone-boundary point k = (0, 1, 0) (one valley). Here k is in the reciprocal axes of the conventional cell. Valleys with a barrier of under 15 meV between them count as one.", "The undoped values hang on the gap, and the coefficient above all on the assumption that electrons and holes have the same relaxation time. At 900 K they hold only for a perfect crystal, since a real one's defects can outnumber so few carriers. At 300 and 600 K the gap is too wide for the sums to give them.", "The remaining notes are on the crystal's structure and ground state.", "Another structure of this formula, one built by analogy with a form of BaS₃, in space group P-42_1m, lies 10 meV per atom below the crystal."]}, "run_times": {"this_property": ["r²SCAN single point, 2 runs (8 atoms): 5 s (60 k-points) and 8 s (192 k-points) on 4 vCPUs.", "r²SCAN single point with band energies (8 atoms, 60 k-points, bands at 79 k-points): 7 s on 16 vCPUs (Intel Xeon).", "r²SCAN single point with band energies (8 atoms, 60 k-points, bands at 15 k-points): 7 s on 4 vCPUs (AMD EPYC 9R45).", "r²SCAN+SOC single point with band energies, 3 runs (8 atoms, 60 k-points): from 10 s (bands at 29 k-points) to 14 s (bands at 73 k-points) on 16 vCPUs (AMD EPYC), summing to 37 s.", "BoltzTraP2, band interpolation and Boltzmann transport (8 atoms, 12 bands, 120 irreducible k-points): 7 s on 4 vCPUs (AMD EPYC).", "BoltzTraP2, band interpolation and search for valleys (8 atoms, 12 bands, 120 irreducible k-points): 4 s on 4 vCPUs (AMD EPYC).", "Together these used 14 vCPU-minutes."]}}